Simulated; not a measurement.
{"formula": "Ba3Au2", "space_group": "R-3m", "property": "plasma frequency and Fermi velocity", "method": {"name": "r²SCAN+rVV10", "program": "The DFT code and BoltzTraP2 26.3.1", "known_error": "In our tests on 28 metals, its plasma frequencies missed the measured ones by 13% in the median and were mostly too high, most of all in the magnets Fe and FeSn, at 1.7 and 2.6 times the measured."}, "notes": ["BoltzTraP2 interpolated the bands from 5875 irreducible k-points. The sums over the Fermi surface are at 300 K, without spin–orbit coupling. The plasma frequency is Drude's, unscreened. All electrons are taken to have one mean free path λ, which isn't calculated. Correlations that make electrons heavier are left out."], "caution": "The crystal's structure or ground state is in some doubt; see the notes after the results.", "values": {"plasma_frequency_eV": 1.72, "rms_fermi_velocity_1e5_m_per_s": 3.45, "resistivity_times_mean_free_path_1e-16_ohm_m2": 63.2, "lowest_plasma_frequency_eV": 1.4, "highest_plasma_frequency_eV": 2.22, "resistivity_times_mean_free_path_along_best_axis_1e-16_ohm_m2": 42.9, "resistivity_times_mean_free_path_along_worst_axis_1e-16_ohm_m2": 82.7}, "structure": {"cell": {"a": 4.672, "c": 34.19}, "sites": [["Ba", "3a", 0, 0, 0], ["Ba", "6c", 0, 0, 0.2246], ["Au", "6c", 0, 0, 0.3901]], "relaxed_in": "r²SCAN+rVV10", "starting_structure": "a calculated one from the Alexandria database"}, "ground_state": {"method": "r²SCAN+rVV10", "program": "dft", "energy_above_hull_meV_per_atom": 42, "magnetic_order": "none"}, "notes_on_the_results": {"notes": ["The plasma frequency is 1.40 eV in the ab plane and 2.22 along c, with a root mean square of 1.72. On their own k-mesh, these sums have 0.41 states per eV and atom at the Fermi level.", "The resistivity times λ is 82.7 × 10⁻¹⁶ Ω m² in the ab plane and 42.9 along c, with a harmonic mean of 63.2.", "The remaining notes are on the crystal's structure and ground state.", "The crystal lies 42 meV per atom above another structure of this formula, one from the Materials Project in space group R-3."]}, "run_times": {"this_property": ["r²SCAN+rVV10 single point with band energies (5 atoms, 338 k-points, bands at 49 k-points): 16 s on 4 vCPUs (Intel Xeon).", "r²SCAN+rVV10 single point with band energies, 13 runs (5 atoms, 338 k-points): from 10 s (bands at 112 k-points) to 54 s (bands at 1,959 k-points) on 16 vCPUs (Intel Xeon), summing to 5.6 min.", "BoltzTraP2, band interpolation and Boltzmann transport, 5 runs (5 atoms, 4 bands): from 3 s (112 irreducible k-points) to 27 s (2,317 irreducible k-points) on 4 vCPUs (Intel Xeon), summing to 41 s.", "BoltzTraP2, band interpolation and Boltzmann transport (5 atoms, 4 bands, 5,875 irreducible k-points): 2.1 min on 32 vCPUs (AMD EPYC).", "Together these used 2.7 vCPU-hours."]}}